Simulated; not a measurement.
{"formula": "CuGaZrS3", "space_group": "Cmcm", "property": "relaxed structure and formation energy", "method": {"name": "r²SCAN", "program": "dft", "known_error": "On compounds other than oxides and halides in our tests, it missed measured formation enthalpies by 0.06 eV per atom and volumes by 1.6% on average. Its competing phases and elements may have used any of our builds. Put on one zero, their energies agreed within 0.13 meV per atom in nine of ten, but about one magnetic run in fifty ended in another state."}, "notes": ["A learned potential took the relaxation's first steps, and DFT finished it. No distortion of lower symmetry was looked for, except any that an order of spins or orbitals brings, so the crystal may be unstable against one.", "The hull is built from a list of measured and predicted phases of these elements, in the same method. Most of those were relaxed by a learned potential and then loosely by DFT, which in a few left the potential's cell as it was.", "In our tests the cohesive energies of 22 transition metals missed by 0.4 eV per atom on average, and a compound carries its elements' errors in proportion.", "A label such as S1 counts that element's sites, in the structure's order.", "Our list of phases has no other structure of this formula, so none was compared.", "r²SCAN puts Cu's and Ag's filled d levels too high, so such a compound's gap is typically 0.6 to 1.1 eV too narrow, and can close."], "values": {"formation_energy_eV_per_atom": -1.03, "energy_above_hull_meV_per_atom": 135, "cohesive_energy_eV_per_atom": 4.58, "band_gap_eV": 0.81, "gap_is_direct": false, "least_direct_gap_eV": 0.82, "density_g_per_cm3": 4.46, "volume_Å3_per_atom": 19.88, "magnetic_order": "none", "dimensions_of_bonding": 3, "is_polar": false, "nearest_neighbours_Å": {"Cu–S": 2.27, "Zr–S": 2.59, "Ga–S": 2.87}, "neighbours": {"Cu": "4 S (2 at 2.27 and 2 at 2.34 Å) and 4 Zr at 3.10 Å [CuS₄ tetrahedron, angles 104 to 114°]", "Ga": "8 S (2 at 2.87, 4 at 3.18 and 2 at 3.29 Å)", "Zr": "6 S (4 at 2.59 and 2 at 2.61 Å), 4 Cu at 3.10 Å and 2 Zr at 3.70 Å [ZrS₆ octahedron]", "S1": "2 Cu at 2.34 Å (104° apart), 2 Zr at 2.61 Å and 2 Ga at 2.87 Å", "S2": "1 Cu at 2.27 Å, 2 Zr at 2.59 Å and 3 Ga (2 at 3.18 and 1 at 3.29 Å)"}, "shortest_distances_of_other_pairs_Å": {"Cu–Ga": 3.5, "Cu–Cu": 3.7, "Ga–Ga": 3.7}, "lowest_mixture_of_other_formulas": [{"formula": "CuZr4S8", "space_group": "F-43m", "share_of_atoms": 0.542, "formation_energy_eV_per_atom": -1.664, "structure_is_from": "the Materials Project"}, {"formula": "GaS", "space_group": "P6_3/mmc", "share_of_atoms": 0.208, "formation_energy_eV_per_atom": -0.777, "structure_is_from": "the Materials Project"}, {"formula": "Cu3Ga", "space_group": "P6_3/mmc", "share_of_atoms": 0.125, "formation_energy_eV_per_atom": -0.105, "structure_is_from": "the Materials Project"}, {"formula": "CuGaS2", "space_group": "I-42d", "share_of_atoms": 0.125, "formation_energy_eV_per_atom": -0.712, "structure_is_from": "the Materials Project"}], "energy_above_that_mixture_meV_per_atom": 135}, "structure": {"cell": {"a": 3.7, "b": 13.214, "c": 9.759}, "sites": [["Cu", "4c", 0, 0.4624, 0.25], ["Ga", "4c", 0, 0.7372, 0.25], ["Zr", "4a", 0, 0, 0], ["S", "4c", 0, 0.0709, 0.25], ["S", "8f", 0, 0.3694, 0.0548]], "relaxed_in": "r²SCAN", "before_relaxation": {"source": "a calculated one from the Alexandria database", "space_group": "Cmcm", "cell": {"a": 3.701, "b": 13.314, "c": 9.76}, "sites": [["Cu", "4c", 0, 0.4646, 0.25], ["Ga", "4c", 0, 0.746, 0.25], ["Zr", "4a", 0, 0, 0], ["S", "4c", 0, 0.073, 0.25], ["S", "8f", 0, 0.3688, 0.0556]]}}, "notes_on_the_results": {"notes": ["Through its 4 S, Cu shares edges with 3 Ga and 4 Zr, and corners with 2 Cu (Cu–S–Cu 104°) and 4 Ga. Through its 8 S, Ga shares faces with 2 Ga, edges with 3 Cu, 4 Ga and 6 Zr, and corners with 4 Cu and 4 Zr. Through its 6 S, Zr shares edges with 4 Cu, 6 Ga and 2 Zr, and corners with 4 Ga and 2 Zr (Zr–S–Zr 138°).", "The formation energy is relative to fcc Cu, α-Ga, ω-Zr (lower in r²SCAN than its usual form) and orthorhombic S₈.", "No moments survive from a start with parallel spins.", "The band gap is indirect, from Γ to a point near k = (0, 1, 0.4). The least direct gap lies at Γ. Here k is in the reciprocal axes of the conventional cell."]}, "run_times": {"relaxation_and_ground_state": ["The learned potential PET-MAD, first guess at the structure, which DFT may not use (12 atoms): 14 s on 4 vCPUs (AMD EPYC).", "r²SCAN single point, 2 runs (12 atoms): 15 s (48 k-points, spin-polarised) and 19 s (192 k-points) on 4 vCPUs (AMD EPYC).", "r²SCAN relaxation, 2 runs (12 atoms): 7 s (160 k-points, 2 steps) and 14 s (96 k-points, 7 steps) on 16 vCPUs (AMD EPYC).", "r²SCAN single point with band energies (12 atoms, 120 k-points, bands at 118 k-points): 9 s on 16 vCPUs (AMD EPYC).", "r²SCAN single point with band energies, 2 runs (12 atoms, 120 k-points): 11 s (bands at 9 k-points) and 11 s (bands at 7 k-points) on 4 vCPUs (AMD EPYC).", "Together these used 13 vCPU-minutes."]}}